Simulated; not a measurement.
{"formula": "BaIn2Sb2", "space_group": "R-3m", "property": "band gap", "method": {"name": "HSE06, without phonons or spin–orbit coupling, but for the values that name the coupling", "program": "dft", "known_error": "In our tests HSE06 closed several narrow gaps, of up to 0.3 eV, and an optical one of 0.75 eV. A zero can also be false where the real crystal has a lower symmetry."}, "notes": ["The change that spin–orbit coupling makes to the gap is from HSE06 made self-consistent with it.", "A gap that the coupling opens usually lies between inverted bands.", "The remaining notes are on the crystal's structure and ground state.", "The ground state's two gaps alone don't show whether spin–orbit coupling has inverted the bands."], "caution": "The crystal's structure or ground state is in some doubt; see the notes after the results.", "values": {"band_gap_eV": 0.0, "band_gap_with_spin_orbit_eV": 0.14}, "structure": {"cell": {"a": 4.621, "c": 28.648}, "sites": [["Ba", "3a", 0, 0, 0], ["In", "6c", 0, 0, 0.4515], ["Sb", "6c", 0, 0, 0.255]], "relaxed_in": "r²SCAN+rVV10", "starting_structure": "a calculated one from the Open Quantum Materials Database"}, "ground_state": {"method": "r²SCAN+rVV10", "program": "dft", "energy_above_hull_meV_per_atom": 0, "band_gap_eV": 0.0, "band_gap_with_spin_orbit_eV": 0.15, "magnetic_order": "none"}, "notes_on_the_results": {"notes": ["The bands touch, cross or nearly do, so any gap is under 0.05 eV.", "The band edges aren't followed once the gap has closed, so how far the bands overlap or have crossed is unknown.", "The remaining notes are on the crystal's structure and ground state.", "The ground state's bands, in r²SCAN+rVV10, touch or overlap only slightly, and that functional can close a real gap."]}, "run_times": {"this_property": ["HSE06 single point with band energies, 4 runs (5 atoms, 100 k-points): from 22 s (bands at 3 k-points) to 27 s (bands at 19 k-points) on 16 vCPUs (AMD EPYC), summing to 96 s.", "HSE06+SOC single point with band energies, 4 runs (5 atoms, 100 k-points): from 2.5 min (bands at 2 k-points) to 3.7 min (bands at 19 k-points) on 16 vCPUs (AMD EPYC), summing to 12 min.", "Together these used 3.6 vCPU-hours."]}}